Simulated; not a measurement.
{"formula": "Cs2PuO3", "space_group": "Cmc2_1", "property": "orbital make-up of the electronic states", "method": {"name": "r²SCAN+U (U = 1 eV on Pu), with Löwdin's projections of the states", "program": "dft", "known_error": "We haven't tested it with a U on an f shell, and without a U another choice of orbitals often changes a share by 10 to 60% of itself, and typically moves a centre by 0.1 eV, or by 0.3 for an early metal's d and 0.7 for a metal's p."}, "notes": ["The DFT code projects the states on free atoms' orbitals, made orthogonal by Löwdin's method, and our own script averages over energy, so counts and shares are approximate.", "A shell's centre is the mean energy of the middle 80% of its filled states, over all its element's atoms, and its marks are the means around their 10% and 90% points. Its count includes its share of the bonds, so a formally empty shell has one too.", "What a shell has below the lowest energy that is counted, as in the 2s bands of N, O and F, is left out, so its count can be short.", "Energies are from the valence-band top, and states are counted down to −12 eV, or −17 for Cs 5p. A shell may have gaps between its marks, so its centre is a mean and needn't be a level. Weight in a distant band can pull a mark far out, and the centre too.", "The U lowers the filled states of the shell that it acts on and raises the empty ones, so these figures depend on its size.", "In reality the 5f states of Pu are much changed by spin–orbit coupling and by correlation, which are left out, so their figures are only a rough guide.", "The shares of the highest filled and the lowest empty state are means over any states that are degenerate with them. Those within 0.3 eV can differ, since a flatter band nearby can outweigh that state.", "The rest of the states lies in shells that aren't named, such as most elements' outer s, or in no orbital, as between the atoms. Most metals' empty p shells aren't projected on, so their neighbours' counts and shares take in part of that weight.", "The empty d shell of Cs isn't projected on, so the other atoms' shares take in part of that weight.", "The d shell of Pu is wide enough to take in part of the neighbours' states, so its weight in the filled states can be too high.", "These states are calculated without spin–orbit coupling, which would split Cs 5p.", "The remaining notes are on the crystal's structure and ground state.", "r²SCAN+U can choose the wrong magnetic order, or give one to a crystal that really has none."], "caution": "The crystal's structure or ground state is in some doubt; see the notes after the results.", "structure": {"cell": {"a": 11.597, "b": 7.615, "c": 6.506}, "sites": [["Cs", "8b", 0.1639, 0.1384, 0], ["Pu", "4a", 0, 0.4169, 0.4633], ["O", "4a", 0, 0.1536, 0.4087], ["O", "8b", 0.1197, 0.4841, 0.7239]], "relaxed_in": "r²SCAN+U (U = 1 eV on Pu)", "starting_structure": "a calculated one from the Alexandria database"}, "values": {"filled_shells": {"Cs 5p": {"electrons_per_atom": 5.9, "centre_eV": -8.33, "lower_mark_eV": -8.9, "upper_mark_eV": -7.9}, "Pu 6d": {"electrons_per_atom": 1.7, "centre_eV": -2.71, "lower_mark_eV": -5.5, "upper_mark_eV": -1.2}, "Pu 5f": {"electrons_per_atom": 4.7, "centre_eV": -1.34, "lower_mark_eV": -2.9, "upper_mark_eV": -0.3}, "O 2p": {"electrons_per_atom": 4.9, "centre_eV": -2.08, "lower_mark_eV": -3.2, "upper_mark_eV": -0.9}}, "shares_within_0.3_eV_of_the_valence_band_top_percent": {"Pu 5f": 51, "O 2p": 43, "Pu 6d": 1, "the rest": 5}, "shares_within_0.3_eV_of_the_conduction_band_bottom_percent": {"Pu 5f": 87, "O 2p": 8, "Pu 6d": 2, "the rest": 2}, "shares_of_the_highest_filled_state_percent": {"O 2p": 50, "Pu 5f": 45, "the rest": 4}, "shares_of_the_lowest_empty_state_percent": {"Pu 5f": 91, "O 2p": 4, "Pu 6d": 3, "the rest": 2}}, "ground_state": {"method": "r²SCAN+U", "program": "dft", "energy_above_hull_meV_per_atom": 0, "magnetic_order": "antiferromagnetic"}, "notes_on_the_results": {"notes": ["The highest energy at which Cs 5p holds most of the states is −7.73 eV, and the next band begins 4.15 eV above that.", "The remaining notes are on the crystal's structure and ground state.", "The ground state's moments on plutonium are the spins alone, without the orbital moments that spin–orbit coupling brings. The real moments on plutonium, and their order, may be quite different, or they may vanish.", "An order of the f orbitals strains the crystal by up to 0.4% and shifts atoms by up to 0.03 Å, which is averaged out in the structure that is given.", "The electrons with a U may settle in several states, and this is the lowest that a search found in this cell."]}, "run_times": {"this_property": ["r²SCAN+U single point with density of states (24 atoms, 48 k-points, 360-point k-mesh for the density of states, spin-polarised): 7.5 min on 16 vCPUs (Intel Xeon)."]}}